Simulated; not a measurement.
{"property": "how strain changes a hop's barrier", "host": "bixbyite Sc2O3", "formula": "Sc2O3", "defect": "an interstitial Sn", "symbol": "Sn_i", "method": "Plane-wave PAW DFT, in a supercell of 160 sites with one k-point away from Γ, Gaussian smearing of 0.01 eV and no symmetry, at 0 K and without vibrations, dispersion or spin–orbit coupling. The starts are the lowest form and the highest saddle of the lowest path for long-range travel that a search with elastic bands had found in r²SCAN, without strain and with an older build. r²SCAN relaxed the atoms to 0.005 eV/Å without strain, and to 0.01 at each strain of the series. The saddle, to twice those forces, came from a minimum-mode search that tested its curvature and order once but not its ends, and was mostly followed by relaxations across that mode and our own Newton steps along it. HSE06 and PBEsol each moved the atoms again, without strain. Each method has its own lattice and elastic constants, and its cutoff's middle is 570 eV in r²SCAN, 510 eV in HSE06 and 510 eV in PBEsol. Each relaxed cell was searched for lower electronic states. A strained one starts from the unstrained structure and magnetic order, so another form may come lower under strain. Dipoles come from the stress less the perfect supercell's, averaged over the defect's own symmetry. Charged formation energies have Kumagai and Oba's correction, with r²SCAN's static permittivity and its slope in the strain. Their dipoles take the band edge's own slope, in place of the program's estimated offset. A barrier is a plain difference of energies.", "known_error": "This kind missed its check against measurements. The main methods missed five measured migration volumes, all small, by 93% of their mean size on average. Only one was in a host with a gap, germanium, where r²SCAN has the right sign but over twice the size. No saddle's anisotropy was checked. A migration volume can depend on the supercell's size, mostly in oxides and Ge. In r²SCAN a larger supercell changed 13 of 77 migration volumes by over 10% and 0.5 Å³, with a median of 19% among those. Ten of them were among the 32 in oxides, and two among the five in Ge.", "definitions": "Strain and stress are positive in tension. The conventional cell's a lies along x and its b in the plane of x and y, and tensors are listed as xx, yy, zz, yz, xz and xy. The elastic dipole is minus the formation energy's slope in the strain, with the atoms' chemical potentials fixed. The relaxation volume is that energy's slope in the pressure, where 1 Å³ is 6.24 meV/GPa. It's the crystal's change of volume at a fixed number of sites. An atom's listed neighbours are only its nearest, and may leave out bonds that are over about a tenth longer. A charged defect's values depend on where its electrons go, and have the Fermi level tied to the valence band's top unless they name the conduction band. Where a strain splits either edge, dipoles and slopes take its mean. The barrier is the saddle's energy over the lowest form's, which needn't lie beside it, and leaves out the defect's formation. The migration dipole is the saddle's less the mean over the lowest form's orientations, and a positive migration volume means that pressure raises the barrier. Under biaxial strain the crystal is a film on the named plane with a free face, and under uniaxial stress a bar along the named direction with free sides, both by linear elasticity. Slopes are for the printed orientation under each equivalent plane or direction. The series takes at each sign the one that lowers the energy most, as if the defect could turn, and does so for the form and the saddle separately, so it gives the easiest copy of this hop, which needn't be enough for long-range travel. The barrier's slopes hold only while a strain splits the lowest form's orientations by less than kT.", "notes": ["In its lowest form the added Sn has taken a site of Sc, and the lattice nearby has made room for the Sc that it ousted.", "Another path's top lay within 0.15 eV of this saddle, and could come lower under strain.", "This charge needn't be the stable one at a given Fermi level."], "host_crystal": {"space_group": "Ia-3", "a_b_c_Å": {"r²SCAN": [9.834, 9.834, 9.834], "HSE06": [9.825, 9.825, 9.825], "PBEsol": [9.788, 9.788, 9.788]}, "volume_per_atom_Å3": {"r²SCAN": 11.89, "HSE06": 11.85, "PBEsol": 11.72}, "bulk_modulus_GPa": {"r²SCAN": 182, "HSE06": 182, "PBEsol": 179}, "elastic_constants_in_r²SCAN_GPa": {"C11": 288, "C12": 129, "C44": 93}, "band_gap_eV": {"r²SCAN": 4.44, "HSE06": 5.71, "PBEsol": 3.86}, "gap_under_pressure_meV_per_GPa": {"r²SCAN": 8.3, "HSE06": 8.1, "PBEsol": 6.1}}, "lowest_form": {"charge": 4, "net_spin_μB": 0, "structure_in_r²SCAN": {"point_group_within_0.1_Å": "1", "in_words": "One Sn has 6 O at 2.03 to 2.15 Å, and lies on a site of Sc, which in the perfect crystal has 6 neighbours at a mean 2.12 Å. One Sc lies between the sites, with 6 O at 2.04 to 2.15 Å and 4 Sc at 2.65 to 2.68 Å. One Sc has 3 O at 1.97 to 2.03 Å, 3 O at 2.28 to 2.37 Å and 1 Sc at 2.68 Å, and lies 0.58 Å from a site of Sc, which in the perfect crystal has 6 neighbours at a mean 2.12 Å. The host's other largest moves are Sc by 0.31 Å and Sc by 0.31 Å.", "nearest_atoms_Å": ["Sc -1.62 -0.11 -0.91", "Sc -0.09 1.47 0.62", "Sn 1.71 -1.36 0.29", "O -1.36 2.47 1.75", "O 0.95 2.56 -0.67", "O 3.20 -2.40 1.21", "O 3.16 -0.29 -0.65", "O 1.09 0.15 1.61", "O -1.64 -0.19 1.12", "O -1.68 1.93 -0.95", "O 0.45 -0.18 -0.99", "O 1.04 -2.83 -1.03", "O 0.54 -2.47 1.62", "O -3.73 0.12 -1.03", "O -1.71 -2.24 -0.69", "O -1.36 -0.21 -3.04", "Sc -3.40 -1.53 0.45", "Sc -3.02 1.26 -2.71", "Sc -0.26 -1.90 -2.37"]}, "Bader_charges_and_volumes_in_r²SCAN": "Sn +2.57 e and 10.3 Å³; Sc +1.98 e and 7.9 Å³; Sc +2.04 e and 8.8 Å³; the perfect host's O -1.40 e and 14.1 Å³; the perfect host's Sc +2.10 e and 8.6 Å³", "elastic_dipole_eV": {"r²SCAN": [17.8, 18.1, 18.2, 2.2, 0.7, 1.6], "HSE06": [17.7, 17.9, 18.0, 2.4, 0.8, 1.8], "PBEsol": [18.4, 18.6, 18.7, 2.0, 0.7, 1.5]}, "relaxation_volume_Å3": {"r²SCAN": 15.9, "HSE06": 15.7, "PBEsol": 16.6}, "relaxation_volume_with_the_Fermi_level_at_the_conduction_band_Å3": {"r²SCAN": 21.1, "HSE06": 20.9, "PBEsol": 20.5}}, "saddle": {"charge": 4, "net_spin_μB": 0, "structure_in_r²SCAN": {"point_group_within_0.1_Å": "1", "in_words": "One Sn lies between the sites, with 3 O at 1.90 to 1.96 Å and 1 O at 2.24 Å. One Sc lies between the sites, with 4 O at 1.94 to 2.02 Å, 1 O at 2.23 Å, 1 O at 2.47 Å, 2 Sc at 2.70 to 2.74 Å and 1 Sn at 2.76 Å. A site of Sc, which in the perfect crystal has 6 neighbours at a mean 2.12 Å, is empty, with 2 O at 1.91 to 2.01 Å and 4 O at 2.23 to 2.35 Å from its middle. The host's other largest moves are O by 0.39 Å, Sc by 0.37 Å and Sc by 0.31 Å.", "nearest_atoms_Å": ["Sc -0.13 1.55 0.31", "Sn 0.24 -1.07 -0.49", "O -1.20 -2.20 -0.99", "O -1.28 0.50 -0.97", "O 0.87 -1.98 1.11", "O -1.04 2.98 1.25", "O 1.31 0.80 1.39", "O 1.31 0.36 -1.30", "O 0.77 2.89 -0.85", "O -1.44 0.44 1.73", "O 1.05 -1.82 -2.85", "Sc -0.18 1.55 3.00", "Sc -2.85 1.59 0.63", "Sc 2.65 1.65 -0.16"]}, "Bader_charges_and_volumes_in_r²SCAN": "Sn +2.36 e and 12.1 Å³; Sc +1.89 e and 8.0 Å³", "elastic_dipole_eV": {"r²SCAN": [32.1, 30.6, 24.8, 3.1, -0.8, 2.8], "HSE06": [32.3, 30.7, 24.9, 3.7, -1.2, 2.5], "PBEsol": [31.7, 30.1, 24.5, 2.3, -0.6, 2.5]}, "relaxation_volume_Å3": {"r²SCAN": 25.6, "HSE06": 25.7, "PBEsol": 25.7}, "relaxation_volume_with_the_Fermi_level_at_the_conduction_band_Å3": {"r²SCAN": 30.9, "HSE06": 30.9, "PBEsol": 29.7}}, "hop": {"largest_moves_between_its_ends": "Sn by (-1.2, 1.3, 1.2) Å and Sc by (0.2, 2.0, -0.2) Å", "barrier_eV": {"r²SCAN": 2.51, "HSE06": 2.49, "PBEsol": 2.29}, "migration_dipole_eV": {"r²SCAN": [14.0, 12.4, 6.7, 3.1, -0.8, 2.8], "HSE06": [14.4, 12.7, 7.0, 3.7, -1.2, 2.5], "PBEsol": [13.1, 11.5, 5.9, 2.3, -0.6, 2.5]}, "migration_volume_Å3": {"r²SCAN": 9.7, "HSE06": 10.0, "PBEsol": 9.1}, "slopes_of_the_barrier": {"meV_per_%_of_biaxial_strain": {"(0 0 1)": {"r²SCAN": -205, "HSE06": -210, "PBEsol": -191}, "(0 1 0)": {"r²SCAN": -95, "HSE06": -102, "PBEsol": -84}, "(1 0 0)": {"r²SCAN": -65, "HSE06": -71, "PBEsol": -54}}, "meV_per_%_of_strain_under_uniaxial_stress": {"[1 1 0]": {"r²SCAN": -112, "HSE06": -111, "PBEsol": -104}, "[1 -1 0]": {"r²SCAN": -44, "HSE06": -48, "PBEsol": -41}, "[1 0 -1]": {"r²SCAN": -46, "HSE06": -53, "PBEsol": -39}, "[1 0 1]": {"r²SCAN": -27, "HSE06": -24, "PBEsol": -25}, "[0 1 -1]": {"r²SCAN": 14, "HSE06": 19, "PBEsol": 8}, "[0 1 1]": {"r²SCAN": -64, "HSE06": -73, "PBEsol": -49}}}, "classical_rates_with_an_assumed_prefactor_of_1e13_per_s": {"at_400_°C": {"log10_of_hops_per_s": {"r²SCAN": -5.8, "HSE06": -5.6, "PBEsol": -4.2}, "factor_at_1_GPa_of_pressure": {"r²SCAN": 0.35, "HSE06": 0.34, "PBEsol": 0.38}, "range_of_the_methods_in_decades": 1.6}}}, "agreement_of_the_methods": "Each of the defect's volumes and slopes has 3 methods. Of the 14 that aren't close to zero, they agree on every sign, and their range is a median 9% of the largest size. With r²SCAN in a supercell of 320 sites with its own shape and k-point, the migration volume is 9.9 Å³ against 9.7, which differs by 1% of the host's volume per atom. Its dipole's components change by up to 0.5 eV and its principal values by 0.6, of at most 16.3. The barrier there is 2.56 eV against 2.51, a change of 2%.", "series_in_r²SCAN": {"hydrostatic_pressure": {"volume_change_%": [-1.5, 0.0, 1.5], "pressure_GPa": [2.83, 0.0, -2.64], "lowest_form": {"mean_distance_from_Sn_to_its_6_nearest_O_Å": [2.073, 2.081, 2.089]}, "saddle": {"mean_distance_from_Sn_to_its_3_nearest_O_Å": [1.929, 1.934, 1.94]}, "barrier_eV": [2.676, 2.511, 2.345]}, "biaxial_strain_on_(0 0 1)_unless_another_is_named": {"strain_%": [-2.0, -1.0, 0.0, 1.0, 2.0], "stress_GPa": [-6.42, -3.11, 0.0, 2.92, 5.64], "volume_change_per_unit_strain": 1.1, "lowest_form": {"plane": ["(0 0 1)", "(0 0 1)", null, "(1 0 0)", "(1 0 0)"], "mean_distance_from_Sn_to_its_6_nearest_O_Å": [2.068, 2.075, 2.081, 2.086, 2.092]}, "saddle": {"plane": ["(1 0 0)", "(1 0 0)", null, "(0 0 1)", "(0 0 1)"], "mean_distance_from_Sn_to_its_3_nearest_O_Å": [1.925, 1.929, 1.934, 1.942, 1.951]}, "barrier_eV": [2.631, 2.575, 2.511, 2.304, 2.082]}, "uniaxial_stress_along_[1 1 0]_unless_another_is_named": {"strain_%": [-1.0, 0.0, 1.0], "stress_GPa": [-2.34, 0.0, 2.25], "volume_change_per_unit_strain": 0.42, "lowest_form": {"direction": ["[0 1 -1]", null, "[0 1 1]"], "mean_distance_from_Sn_to_its_6_nearest_O_Å": [2.078, 2.081, 2.082]}, "saddle": {"direction": ["[0 1 -1]", null, "[1 1 0]"], "mean_distance_from_Sn_to_its_3_nearest_O_Å": [1.931, 1.934, 1.938]}, "barrier_eV": [2.522, 2.511, 2.427]}}, "run_times": ["r²SCAN relaxation and search for lower states of the perfect supercell, in the DFT code (160 atoms): 311 s on 8 vCPUs (AMD EPYC).", "r²SCAN relaxation and search for lower states, in the DFT code (161 atoms): 335 s on 8 vCPUs (AMD EPYC 9755).", "r²SCAN relaxations and searches for lower states under strain of the perfect supercell, in the DFT code, 6 runs (160 atoms): 413 to 1,121 s each on 8 vCPUs (AMD EPYC).", "r²SCAN relaxations and searches for lower states under strain, in the DFT code (161 atoms): 2,588 s on 8 vCPUs (AMD EPYC 9755).", "r²SCAN saddle search and search for lower states, in the DFT code (161 atoms): 1,284 s on 8 vCPUs (AMD EPYC 9755).", "r²SCAN saddle searches and searches for lower states under strain, in the DFT code (161 atoms): 3,252 s on 8 vCPUs (AMD EPYC 9755).", "HSE06 relaxation and search for lower states of the perfect supercell, in the DFT code (160 atoms): 33 s on one H200.", "HSE06 relaxation and search for lower states, in the DFT code (161 atoms): 36 s on one H100.", "HSE06 saddle search and search for lower states, in the DFT code (161 atoms): 36 s on one H100.", "PBEsol relaxation and search for lower states of the perfect supercell, in the DFT code (160 atoms): 114 s on 8 vCPUs (AMD EPYC).", "PBEsol relaxation and search for lower states, in the DFT code (161 atoms): 150 s on 8 vCPUs (AMD EPYC 9755).", "PBEsol saddle search and search for lower states, in the DFT code (161 atoms): 167 s on 8 vCPUs (AMD EPYC 9755).", "r²SCAN relaxation and search for lower states of the perfect supercell, in the DFT code (320 atoms): 549 s on 32 vCPUs (AMD EPYC).", "r²SCAN relaxation and search for lower states, in the DFT code (321 atoms): 613 s on 32 vCPUs (AMD EPYC 9755).", "r²SCAN saddle search and search for lower states, in the DFT code (321 atoms): 660 s on 32 vCPUs (AMD EPYC 9755)."]}